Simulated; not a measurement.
{"property": "capture of carriers at a defect's level", "host": "monoclinic HfO₂", "formula": "HfO2", "space_group": "P2_1/c", "defect": "Mg on a site of Hf next to W on a site of Hf", "symbol": "Mg_Hf–W_Hf", "level": "(+2/+1)", "method": "Every value is calculated by DFT, and not measured, in our plane-wave PAW DFT code. Each is under its method's name: the screened hybrid HSE06; DD-r²SCAN, which is r²SCAN with a share of 1/ε∞ = 0.22 of unscreened exact exchange; the middle-range hybrid HISS; or plain r²SCAN, whose gap is too narrow. The cell has 144 sites, on r²SCAN's lattice, with one mean-value k-point and smooth cutoffs centred on 510 eV (HSE06 and HISS) and 540 eV (DD-r²SCAN and r²SCAN). Each charge's start came from a search of many sites, shapes and spins in r²SCAN and HSE06, on an earlier build. HSE06 relaxed those starts. To find two states that a downhill path joins, one charge's structure is then given the other charge and relaxed. Each method relaxed both states at those spins, and followed each along the line through the minima, with closed shells kept unpolarised. Lower electronic states were searched for at both minima's structures, and not at the other points. The points take a looser SCF tolerance than the default, which moved a test's energy by under 0.2 meV. Where the carrier leaves its orbital on the defect, the difference of the two curves is extended as a straight line. Levels have Kumagai and Oba's correction (Phys. Rev. B 89, 195205), and count from that method's own band edges. The ions beyond the cell are added, as a second vibration that a point charge displaces, to the relaxation energies, Huang–Rhys factors, light, barriers and cross-sections. Cross-sections follow Alkauskas, Yan and Van de Walle (Phys. Rev. B 90, 075202), on each method's anharmonic curves. All take HSE06's electron–phonon coupling with the bands within 26 meV of the edge, uncorrected for the cell's charge, and a point charge's Sommerfeld factor at HSE06's harmonic mean mass. That analysis is by our own code. There is no spin–orbit coupling, dispersion term, vibrational entropy or narrowing of the gap by vibrations.", "lab_check": {"result": "This kind missed most of the marks that were set before it was compared with measurements. Only its levels passed. The figures are HSE06's, mostly for Si, Ge and GaN, and no gate oxide or silicon nitride was checked.", "levels": "Passed in HSE06 and DD-r²SCAN, and missed in the other two. 55 of 57 were found, and missed by 0.13 eV on average (10% of the gap), and by up to 0.67. DD-r²SCAN's missed by 0.13, HISS's by 0.18 and r²SCAN's by 0.28. Differences within a host missed by 0.14 eV, which is 90% of their mean size, though those over 0.2 eV had the right sign in 93% of pairs. The only three in oxides (Ga₂O₃ and ZnO) were all about 0.4 eV too shallow (34 to 71% of their depth). HSE06's gaps of GaN and AlN are 8% too narrow, and the other hybrids' 5 to 16% too wide. Oxides' gaps may be further off.", "relaxation_energies": "Missed. 20 were too large by 0.17 eV on average (53% of the measured mean), as an offset and not a factor, and the other hybrids' were larger still. In GaN about 0.07 eV of that comes from how the measured ones are defined. Changes within a host were good to 28%, and those over 0.1 eV had the right sign in 96% of pairs. Ten phonon energies were 37% too low, largely as they leave out the ions beyond the cell.", "light": "Missed. All 16 energies were too low, by 0.45 eV on average (17%; DD-r²SCAN's missed by 12% and HISS's by 11%) and by up to 1.3 in ZnO, though changes over 0.2 eV within a host all had the right sign. Ten widths in GaN were within 11% on average, but their order was unreliable.", "cross_sections": "Missed badly. 30 of 44 got a value. The 16 that release under three times their relaxation energy were off by a median factor of 10, and by up to 10⁵. The other 14 were off by a median factor of about 6,000, and by up to 10¹⁰ or more, nearly all too low, as were all 7 at attractive centres.", "barriers": "Missed. The cross-sections' own had a value for only 11, which missed by 0.02 eV on average, or as much as their size. Of the 16 classical barriers on the curves, 8 were under 0.1 eV, and the rest were 0.12 to 2.3 eV. So a high barrier or a small cross-section here doesn't show that the real capture is slow."}, "known_error": "A random sample, of 69 levels of 25 defects, was repeated in HSE06 in a cell about twice as large, at one k-point. In gaps over 2 eV the levels moved by 0.3% of the gap on average, the relaxation energies by 1.5% of their mean and the barriers by 5% of theirs. In narrower gaps those were 1.3%, 7% and 27%, the last mostly in a few cases. Cross-sections typically moved under twofold, but at worst by over 10⁵ (in Ge). By the later, fuller set of those repeats, about one in nine distances between the minima, and one in seven Huang–Rhys factors, moved by 10% or more. Searching 26 crossings in all coordinates changed their barriers by about 20% of their mean, and lowered 5 by over 0.1 eV. In a small cell, VASP's HSE06 repeated 172 sums of the two relaxation energies to 0.3% of their mean in the wider gaps, and to 0.5% in the narrower. In one more it ended in another electronic state, and was 55% higher. A barrier that rests on an extended curve is rough. Searching 61 defects again, with three times the random moves, found a lower state at 7 of their 183 stable charges (4%).", "definitions": "Q is the mass-weighted distance along the straight line from the higher charge's minimum (x = 0) to the lower's (x = 1). A charge's relaxation energy is its energy at the other's structure above its own minimum. Its phonon energy is from the cell's curvature along Q about that minimum, and its Huang–Rhys factor counts the phonons in its relaxation. A barrier on the curves is the least classical energy at which the two states meet, with the carrier at its band's edge. Tunnelling or a crossing off the line can make a real activation energy far lower, and a repulsive centre's field adds to it. Marcus's is (released − λ)²/4λ, for the mean relaxation energy λ, where the two are within twofold. A capture is inverted if it releases more than the final charge's relaxation energy. Light's energies are vertical ones, between the level and that band's edge. They're given where they lie in the gap and both charges keep the carrier on the defect, and don't show that it glows. A width is at half height, for a Gaussian. It takes one vibration along the line for all those in the cell, and so is narrower than they would give wherever soft and stiff ones both take part. A cross-section is for direct capture by many phonons alone, into one final structure, and is the coefficient over √(3kT/m), with the density-of-states mass. It leaves out capture through excited or hydrogen-like states, other vibrations, Auger capture and light, so a real one can be far larger. The carrier is taken to be in its band, though many oxides trap holes by themselves. A host's atom between the sites, with an empty site beside it, has sometimes just swung aside by about 1 Å, with its bonds whole. A small v is a vacancy.", "notes_with_values_in_HSE06_unless_they_name_another_method": ["In this host HSE06 traps a hole with no defect, about 0.11 eV from its band's edge. So a defect binds one only by as much as its level is deeper than that.", "Some of these results are doubtful; see the notes after them."], "band_gap_eV": {"HSE06": 5.72, "DD-r²SCAN": 6.58, "HISS": 6.58, "r²SCAN": 4.59}, "level_above_valence_band_eV": {"HSE06": 0.38, "DD-r²SCAN": 0.88, "HISS": 0.95, "r²SCAN": -0.28}, "distance_between_the_minima_u½Å": {"HSE06": 2.91, "DD-r²SCAN": 3.02, "HISS": 3.09, "r²SCAN": 2.13}, "longest_move_of_an_atom_Å": {"HSE06": 0.19, "DD-r²SCAN": 0.2, "HISS": 0.22, "r²SCAN": 0.13}, "part_of_each_relaxation_energy_from_ions_beyond_the_cell_eV": 0.28, "states": [{"charge": 2, "net_spin_μB": 0, "structure_in_HSE06": "One W lies on a 7-fold site of Hf, with 7 O at 1.80 to 2.23 Å. One Mg lies on a 7-fold site of Hf, with 7 O at 2.06 to 2.42 Å. Those two atoms are 3.44 Å apart.", "relaxation_is_a_rough_one_from_an_extended_curve_in": "HSE06, DD-r²SCAN, HISS and r²SCAN", "relaxation_energy_eV": {"HSE06": 1.16, "DD-r²SCAN": 1.29, "HISS": 1.49, "r²SCAN": 0.53}, "phonon_energy_meV": {"HSE06": 30, "DD-r²SCAN": 31, "HISS": 32, "r²SCAN": 21}, "Huang_Rhys_factor": {"HSE06": 32.0, "DD-r²SCAN": 36.0, "HISS": 41.0, "r²SCAN": 15.0}}, {"charge": 1, "net_spin_μB": 1, "structure_in_HSE06": "One W lies on a 7-fold site of Hf, with 7 O at 1.79 to 2.23 Å. One Mg lies on a 7-fold site of Hf, with 7 O at 2.00 to 2.41 Å. Those two atoms are 3.46 Å apart.", "relaxation_energy_eV": {"HISS": 1.48, "r²SCAN": 0.69}, "phonon_energy_meV": {"HSE06": 34, "DD-r²SCAN": 35, "HISS": 36, "r²SCAN": 30}, "Huang_Rhys_factor": {"HSE06": 28.0, "DD-r²SCAN": 32.0, "HISS": 37.0, "r²SCAN": 17.0}}], "electron_capture": {"reaction": "Mg_Hf–W_Hf(+2) + e⁻ → Mg_Hf–W_Hf(+1)", "centre": "attractive", "energy_released_eV": {"HSE06": 5.34, "DD-r²SCAN": 5.7, "HISS": 5.63, "r²SCAN": 4.87}, "barrier_rests_on_an_extended_curve_in": "HSE06, DD-r²SCAN and HISS", "barrier_on_the_curves_eV": {"HSE06": "over 2.5", "DD-r²SCAN": "over 2.5", "HISS": "over 2.5", "r²SCAN": "over 2.5"}, "Marcus's_barrier_eV": {"HSE06": "over 2.5", "DD-r²SCAN": "over 2.5", "HISS": "over 2.5", "r²SCAN": "over 2.5"}, "emitted_light_eV": {"HSE06": 4.21, "DD-r²SCAN": 4.4, "HISS": 4.15, "r²SCAN": 4.18}, "its_width_at_0_K_eV": {"r²SCAN": 0.45}, "doubts_on_the_cross_section": "In HSE06 the capture releases over three times its relaxation energy, where one vibration gives far too little, and other routes usually take over. The coupling was taken at a minimum beyond the stretch over which the curves follow one orbital, so it may be another orbital's. An attractive centre often captures much faster through its hydrogen-like states.", "direct_multiphonon_cross_section_at_300_K_cm²": {"HSE06": "under 1e-24", "DD-r²SCAN": "under 1e-24", "HISS": "under 1e-24", "r²SCAN": "under 1e-24"}, "in_HSE06": {"coupling_eV_per_u½Å": 0.011, "coupling_taken_at": "Mg_Hf–W_Hf(+2)", "Sommerfeld_factor_at_300_K": 21.0}}, "hole_capture": {"reaction": "Mg_Hf–W_Hf(+1) + h⁺ → Mg_Hf–W_Hf(+2)", "centre": "repulsive", "energy_released_eV": {"HSE06": 0.38, "DD-r²SCAN": 0.88, "HISS": 0.95, "r²SCAN": -0.28}, "barrier_rests_on_an_extended_curve_in": "HSE06, DD-r²SCAN, HISS and r²SCAN", "barrier_on_the_curves_eV": {"DD-r²SCAN": 0.04, "HISS": 0.05}, "Marcus's_barrier_eV": {"HSE06": 0.13, "DD-r²SCAN": 0.03, "HISS": 0.05, "r²SCAN": 0.33}, "absorbed_light_that_frees_the_carrier_eV": {"HSE06": 1.51, "DD-r²SCAN": 2.18, "HISS": 2.43, "r²SCAN": 0.41}, "doubts_on_the_cross_section": "The coupling was taken at a minimum beyond the stretch over which the curves follow one orbital, so it may be another orbital's.", "direct_multiphonon_cross_section_at_300_K_cm²": {"HSE06": 3.5e-19, "DD-r²SCAN": 2.4e-17, "HISS": 1.2e-17, "r²SCAN": 6e-23}, "its_range_among_the_hybrids_in_decades": 1.8, "in_HSE06": {"coupling_eV_per_u½Å": 0.046, "coupling_taken_at": "Mg_Hf–W_Hf(+2)", "Sommerfeld_factor_at_300_K": 0.0014, "coefficient_at_300_K_cm³_per_s": 2.3e-12, "cross_section_cm²": {"150 K": 4.3e-21, "450 K": 3e-18}, "its_activation_energy_near_300_K_eV": 0.15}}, "agreement_between_methods": {"the_level_lies": {"in the gap's lower half": "HSE06, DD-r²SCAN and HISS", "outside the gap": "r²SCAN"}, "the_lower_barrier_on_the_curves_is": {"the hole's": "HSE06, DD-r²SCAN, HISS and r²SCAN"}, "the_electron's_capture_is": {"inverted": "HSE06, DD-r²SCAN, HISS and r²SCAN"}, "the_hole's_capture_is": {"not inverted": "HSE06, DD-r²SCAN, HISS and r²SCAN"}, "range_of_λ_among_the_hybrids_as_percent_of_its_mean": 26}, "atoms_in_HSE06": {"orbital_that_takes_the_carrier": "By Löwdin's projections at x = 0.5 and one k-point, which can make like atoms differ, it has 68% on O7 (mostly p) and 8% on O13 (mostly p), and 5% on the half of the atoms that is furthest from the defect.", "bonds_and_near_distances_that_change_most_Å_from_+2_to_+1": ["Hf2–O7 2.231 → 2.015", "O12–Mg1 2.238 → 2.413", "Hf2–O16 2.141 → 2.304", "Hf1–O7 2.203 → 2.056", "O8–Mg1 2.153 → 2.276", "O1–Mg1 2.424 → 2.351"], "columns": "atom | place at x = 0, in Å from the defect's middle | move to x = 1, in Å | moments at x = 0 and 1, in μB | Bader charges likewise", "nearest_atoms": ["W1 | -0.11 1.10 1.31 | 0.00 -0.01 -0.01 | 0.00 0.00 | 3.22 3.21", "Mg1 | 0.11 -1.10 -1.31 | 0.16 -0.08 0.05 | 0.00 0.01 | 1.77 1.77", "O1 | 1.02 -0.15 0.72 | -0.01 -0.02 0.00 | 0.01 0.01 | -1.14 -1.15", "O2 | 1.42 2.23 1.61 | 0.01 -0.01 -0.01 | 0.00 0.00 | -1.25 -1.26", "O3 | -0.69 2.51 0.05 | 0.01 -0.01 0.00 | 0.00 0.00 | -1.31 -1.31", "O4 | -1.58 0.10 2.23 | 0.00 0.00 0.00 | 0.00 0.00 | -1.31 -1.31", "O5 | 0.55 0.55 3.15 | 0.00 -0.01 0.00 | 0.00 0.00 | -1.29 -1.29", "O6 | -0.40 -2.50 -2.73 | 0.02 0.00 0.01 | 0.00 0.00 | -1.44 -1.44", "O7 | 1.90 -2.07 -0.93 | 0.14 0.02 -0.01 | -0.80 0.03 | -0.85 -1.39", "O8 | -1.22 0.17 -0.20 | 0.00 -0.01 0.01 | 0.00 0.00 | -1.37 -1.36", "O9 | -0.81 -2.58 -0.07 | 0.00 -0.01 0.01 | -0.01 0.00 | -1.42 -1.43", "O10 | 1.53 0.38 -1.98 | -0.03 0.06 0.03 | 0.81 0.82 | -0.83 -0.84", "O11 | -1.16 2.65 2.53 | 0.00 0.00 -0.01 | 0.00 0.00 | -1.37 -1.37", "O12 | -0.85 0.09 -2.94 | 0.00 0.01 -0.02 | 0.01 0.00 | -1.42 -1.41", "Hf1 | 2.82 -1.41 0.96 | -0.03 -0.05 -0.08 | 0.00 0.00 | 2.77 2.77", "O13 | 1.57 -2.88 1.56 | -0.01 0.00 0.09 | -0.06 0.00 | -1.33 -1.36", "O14 | 2.44 -2.89 -3.54 | 0.01 -0.04 -0.05 | -0.02 0.00 | -1.35 -1.35", "O15 | 1.48 -4.64 -1.96 | -0.01 -0.04 -0.04 | -0.03 0.00 | -1.35 -1.36", "Hf2 | 3.25 -3.66 -1.75 | -0.08 0.11 0.05 | -0.01 0.00 | 2.78 2.76", "O16 | 4.29 -5.12 -2.91 | 0.02 -0.02 -0.01 | 0.00 0.00 | -1.40 -1.41"]}, "curves_in_HSE06": {"columns": "x | Q in u½Å | the cell's energy in eV above its own minimum, of Mg_Hf–W_Hf(+2) | of Mg_Hf–W_Hf(+1). Brackets mark a point that the curve leaves out, as one charge's electrons are changing their state there or before it, and a dash one that wasn't obtained.", "points": ["-1.64 | -4.79 | 2.610 | (4.407)", "-1.21 | -3.53 | 1.404 | (3.013)", "-0.80 | -2.32 | 0.602 | (2.019)", "-0.39 | -1.14 | 0.145 | (1.338)", "0.00 | 0.00 | 0.000 | (0.847)", "0.25 | 0.73 | 0.058 | 0.544", "0.50 | 1.46 | 0.223 | 0.265", "0.75 | 2.19 | (0.457) | 0.070", "1.00 | 2.91 | (0.567) | 0.000", "1.36 | 3.96 | (0.718) | 0.162", "1.68 | 4.89 | (1.153) | 0.621", "2.00 | 5.83 | (1.927) | 1.422", "2.32 | 6.76 | (3.103) | 2.624"]}, "host_crystal": {"primitive_cell_Å": ["5.1136 0.0000 -0.0068", "0.0000 5.1816 0.0000", "-0.8647 0.0000 5.2237"], "supercell_matrix": [[-1, 2, -1], [1, 2, 1], [2, -1, -1]], "nearest_image_Å": 12.4, "means_over_directions_in_r²SCAN": {"optical_permittivity": 4.55, "static_permittivity": 17.6, "mean_longitudinal_optical_phonon_meV": 83}, "masses_of_one_band_and_valley_in_HSE06": {"electron": {"density_of_states": 1.6, "harmonic_mean": 1.3}, "hole": {"density_of_states": 3.1, "harmonic_mean": 2.7}}}, "notes_on_the_results": {"notes_with_values_in_HSE06_unless_they_name_another_method": ["This Mg_Hf–W_Hf(+2) lies 0.75 eV above the lowest that was found at that charge, and so is metastable.", "Mg_Hf–W_Hf(+2) has opposed moments, and may be a broken-symmetry stand-in for its true spin state.", "Mg_Hf–W_Hf(+1) is never the lowest charge (a negative U), by at least 0.23 eV: +2 and 0 are equal at 0.89 eV from the valence band's edge.", "In HSE06, DD-r²SCAN and HISS Mg_Hf–W_Hf(+1) changes its electronic state on the way to the conduction band, probably as its remaining hole hops to the carrier's atom. Its curve is extended from before that change.", "In HISS the curves leave out one or more points at or between the minima, from where the energy or slope breaks from their trend, so barriers beyond that are less sure.", "In r²SCAN the level lies outside the gap, so one of the two charges would give up its carrier to a band.", "With no defect, this host traps two holes in HSE06 as an O–O bond, and this level is little deeper than that, if at all. "]}, "run_times": ["HSE06 relaxation and search for lower electronic states in our DFT code, 4 runs (144 atoms): 38 to 112 s each on one H100.", "HSE06 in our DFT code: both charges' relaxations, the points of both curves, and the searches for lower electronic states (144 atoms): 388 s on one H100.", "HSE06 relaxation of the perfect supercell, and band edges in the primitive cell, in our DFT code (144 atoms): 19 s on one H200.", "HSE06 electron–phonon couplings with the band edges in our DFT code (144 atoms): 140 s on one H100.", "DD-r²SCAN in our DFT code: both charges' relaxations, the points of both curves, and the searches for lower electronic states (144 atoms): 532 s on one H100.", "DD-r²SCAN relaxation of the perfect supercell, and band edges in the primitive cell, in our DFT code (144 atoms): 17 s on one H200.", "HISS in our DFT code: both charges' relaxations, the points of both curves, and the searches for lower electronic states (144 atoms): 595 s on one H100.", "HISS relaxation of the perfect supercell, and band edges in the primitive cell, in our DFT code (144 atoms): 49 s on one H200.", "r²SCAN in our DFT code: both charges' relaxations, the points of both curves, and the searches for lower electronic states (144 atoms): 1,566 s on 32 vCPUs (Intel Xeon 6975P-C).", "r²SCAN relaxation of the perfect supercell, and band edges in the primitive cell, in our DFT code (144 atoms): 20 s on 32 vCPUs (AMD EPYC)."]}